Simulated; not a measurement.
{"formula": "RuIn3", "space_group": "P4_2/mnm", "property": "point defect", "of": {"defect": "Ru vacancy"}, "method": {"name": "r²SCAN supercell at one k-point, searched from several starting structures in PBEsol, corrected for its size, and set against HSE06's band edges", "program": "VASP 6.6.1, with our DFT code for the band edges and the permittivity, and pydefect 0.10.1 for the correction", "known_error": "This sort of defect wasn't checked systematically, but donors' levels deeper than 0.1 eV were 0.4 eV from measured ones on average, and anion vacancies' 0.6 eV; formation energies were 0.5 eV off for Schottky and Frenkel pairs, nearly all in halides, and a like calculation of neutral oxygen vacancies was 0.8 eV off."}, "notes": ["Charges from +2 to −2 were calculated, in a supercell of 48 atoms whose images lie 9.9 Å apart. There, at one mean-value k-point, away from Γ, VASP relaxed twelve defect structures with PBEsol, and then, with r²SCAN, the best at each charge that the defect held. A relaxation stops, often at its first step in the second functional, once it is predicted to gain under 4 meV more in the first or 8 meV in the second, and that gain is counted. One that runs out of steps may have up to 50 meV left. The size correction (after Kumagai and Oba) uses a static permittivity of 35 to 39 by axis.", "The remaining notes are on the crystal's structure and ground state.", "In an intermetallic compound, boride, carbide or silicide of a transition metal, the gap in r²SCAN can be too wide as well as too narrow."], "caution": "Some of these results are doubtful; see the notes after them.", "values": {"host_band_gap_eV": 0.56, "stable_charges": null, "transition_levels": [{"charges": "-1/-2", "above_valence_band_eV": null, "below_conduction_band_eV": null}], "formation_energy_with_fermi_level_at_valence_band_top_eV": {"-1": null, "-2": 1.74}, "formation_energy_with_fermi_level_in_mid_gap_eV": null, "growth_for_these_energies": {"favours_the_defect": "most", "chemical_potentials_from_elements_at_0_K_eV": {"Ru": -0.97}, "in_equilibrium_with": ["elemental In"]}, "opposite_growth": {"chemical_potentials_from_elements_at_0_K_eV": {"Ru": 0.0}, "in_equilibrium_with": ["elemental Ru"], "adds_to_formation_energy_eV": 0.97}}, "structure": {"cell": {"a": 7.023, "c": 7.298}, "sites": [["Ru", "4f", 0.1561, 0.1561, 0], ["In", "4c", 0, 0.5, 0], ["In", "8j", 0.3449, 0.3449, 0.2636]], "relaxed_in": "r²SCAN", "starting_structure": "a calculated one from the Materials Project"}, "ground_state": {"method": "r²SCAN", "program": "our DFT code", "energy_above_hull_meV_per_atom": 0, "magnetic_order": "none"}, "notes_on_the_results": {"notes": ["Aligned by the mean electrostatic potential, HSE06's valence-band top lies 0.14 eV below r²SCAN's, and its conduction-band bottom 0.03 eV above r²SCAN's, whose gap is 0.40 eV with the supercell's settings. Unless it is said below, a deep level stays put while those edges move, so its depth changes by that edge's shift.", "The level (−1/−2) isn't settled: at a charge of −1, its hole might trap itself in so polar a crystal, and no distortion that would trap it was calculated. Whatever that state's energy, the charges 0 and −2 cross 0.35 eV above the valence-band top and 0.21 eV below the conduction-band bottom.", "At a charge of 0, its 8 nearest In (at first 2.65 to 2.78 Å away) move about 0.05 Å inwards, and its nearest Ru (at first 3.10 Å away) moves by under 0.05 Å on average. At a charge of +1, with one unpaired electron and 33% of the atoms' spin on one Ru, its 8 nearest In (at first 2.65 to 2.78 Å away) move about 0.05 Å inwards, and its nearest Ru (at first 3.10 Å away) moves about 0.05 Å inwards. At a charge of −2, its 8 nearest In (at first 2.65 to 2.78 Å away) move about 0.1 Å inwards, and its nearest Ru (at first 3.10 Å away) moves about 0.05 Å outwards.", "These further numbers aren't settled. A state at a charge of −1 isn't counted, since a carrier might trap itself more deeply. If it is counted, then by r²SCAN's own states, at +2, +1, 0, −1 and −2, (0/−1) lies 0.28 eV below the conduction-band bottom, and (−1/−2) lies 0.15 eV below the conduction-band bottom.", "Whether a charge more positive than −1 is stable isn't known, since that turns on an energy that this method can't give.", "These numbers aren't settled, and are only for information. The charges that came out stable are +1, 0 and −2. With the Fermi level at the valence-band top, the formation energy came out at 1.16 eV at a charge of +2, 0.91 eV at +1, 1.03 eV at 0 and 1.72 eV or less at −1. A bound isn't a run's energy, but that of the next charge with a weakly bound carrier added. Counted from the valence-band top, the runs put the level (+1/0) at 0.13 eV and the level (0/−2) at 0.35 eV. In mid-gap the formation energy came out at 1.03 eV."]}, "run_times": {"this_property": ["Our DFT code, r²SCAN single point (16 atoms, 36 k-points): 10 s on 4 vCPUs (AMD EPYC).", "Our DFT code, HSE06 single point with band energies (16 atoms, 54 k-points, bands at 7 k-points): 4.2 min on 16 vCPUs (AMD EPYC).", "Our DFT code, r²SCAN single point with band energies (16 atoms, 54 k-points, bands at 4 k-points): 9 s on 4 vCPUs (AMD EPYC).", "Our DFT code, r²SCAN DFPT Γ-point phonons, permittivity and Born charges with their ground state (16 atoms, 108 k-points, 108-point k-mesh for the density and further k-points of its own for the field's response): 2.0 min on 16 vCPUs (AMD EPYC).", "pydefect, finite-size charge corrections, 13 runs: 2 s each on 4 vCPUs (AMD EPYC), summing to 26 s.", "Its runs, timed or not, include those on the perfect crystal, and any on an element, but not those behind its hull of competing phases."]}}